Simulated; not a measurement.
{"case": "H as an interstitial at the interface of MoSi₂(001) on Si(110)", "method": "The results below are calculated by density functional theory, and not measured. Each follows the name of its functional. The learned potential PET-MAD relaxed 270 starting structures. From its lowest, the roomiest holes, forms found in other regions and displacements of the best, r²SCAN in our DFT code (PAW, 500 eV, Gaussian smearing of 0.1 eV) relaxed 29 to 0.02 eV/Å on a shifted 3×3 k-mesh, and gave the listed sites' values on 6×5. The slab has a dipole correction. Its two ends are held, at the distance that PET-MAD's relaxation or else the clean cell gave, unless r²SCAN's stress across it was over 0.3 GPa and so reset that. HSE06, also in our DFT code, ran on the whole cell at r²SCAN's structures. Its value is its difference from r²SCAN on 4×3, added to r²SCAN's. Taking that on 3×3 instead moves the energies and shifts that are given by up to 0.05 eV. For 4 of HSE06's sites our DFT code warned that a state with a gap or unpaired electrons might lie lower, which wasn't pursued. Band edges are the bulk crystal's in the same functional, placed in the cell by the potential at its atoms. For the lower density, only each region's lowest site, and any undistorted rival of a distorted one, were relaxed again by r²SCAN in a wider cell, with spin where they had it and values on 3×3. The meshes leave a change of under about 0.03 eV between the densities unresolved. A site has spin only where a moment is given. Nothing has spin–orbit coupling.", "check_against_measurements": "This method failed its check against measurements: r²SCAN missed 14 segregation and partition energies at silicides and germanides by 0.46 eV (root mean square), against 0.28 eV for guessing zero, though nearly all of those rest on one study each and about half weren't at equilibrium. Its shifts at the lowest site missed 22 measured changes in the effective barrier, mostly at unknown densities of dopant, by 0.26 eV, against 0.29 eV for guessing no change, and had the right sign for only 11 of the 15 that were 0.1 eV or more. No measurement tested the segregation energy from the semiconductor's interior, which site is lowest, the barriers themselves, or any value in HSE06 or at the lower density.", "numerical_checks": "In 24 cases at contacts, r²SCAN single points in VASP came within 0.08 eV of our DFT code's for one segregation energy each and any shift, and a finer k-mesh moved those by up to 0.04 eV. A longer search found no lower site for that energy but for a form of Se in Si that only a dense sheet can take. A slab thinner by a fifth moved four dopants' energies at one contact by up to 0.07 eV from the semiconductor's interior and 0.13 eV from the metal's.", "limits": "This is one ordered interface at 0 K, with one dopant atom in each cell. It has no steps, dislocations, vacancies, clusters or second phases, which can dominate a real sample, and nothing tests whether so much of the dopant would dissolve.", "interface": "Calculated figures here are r²SCAN's, unless another method is named. MoSi₂ (C11b, space group I4/mmm, with a = 3.20 and c = 7.82 Å before straining) is laid with its (001) face on Si(110), and its [0 1 0] direction along the semiconductor's [1 −1 1]. The semiconductor has r²SCAN's own lattice, and the contact is strained to fit it, by −1.8% along that direction and +4.1% across it. That leaves it under a mean tension of 3.4 GPa, which a relaxed film lacks. That stress lowers a dopant's energy inside the contact by about 0.11 eV for each 5 Å³ that it adds, and does the opposite for one that shrinks the crystal. This orientation was picked because it fits a small cell, and needn't be the one in which a real film grows. The Si ends in a plane of 4 Si (a whole one has 6). The next plane has 3 Si, and the one over it 6 Mo. The bonds from the semiconductor to the contact, up to 1.2 times the sum of the covalent radii, are 12 Si–Mo of 2.51 to 2.69 Å and 6 Si–Si of 2.34 to 2.65 Å. The slab has 29 Å of the semiconductor under 16 Å of the contact. The contact's far face is held on the strained crystal's sites, and is bare. Hydrogen closes every bond of the semiconductor's far face. The learned potential PET-MAD searched over where each crystal ends and how the two lie, with single atoms of Mo and Si added or removed, and r²SCAN relaxed 5 of its lowest structures. The lowest of those was taken. Short anneals with that potential then found no lower arrangement of the same atoms. The search may have missed a lower structure, and kept only abrupt ones, so any mixing or further reaction of the two crystals is left out. The structure wasn't compared with a measured one.", "definitions": "The segregation energy is that of the cell with H on the lowest site found at the interface, less that with it on the lowest found in one side's interior, both as an interstitial. It is negative where the dopant prefers the interface, which reaches from about 3.3 Å under the boundary to 3.4 Å over it. The boundary is the height at which Si, below, meets MoSi₂. The energies in sites count from that lowest site at the interface. Every cell is neutral and has one dopant, so in an interior too the dopants form a sheet. Its carriers can pass to the other side, 1 to 2 nm away, so that reference isn't a bulk crystal's at a set Fermi level. The shift is the doped cell's barrier for electrons less the clean cell's, from the electrostatic potential at the deep atoms of each side, so that it includes any band bending in the first 1 to 2 nm. The barrier for holes changes by as much the other way. A barrier lies between the Fermi level and a band edge of bulk Si, and is negative where the Fermi level is in that band. H was also tried in place of Mo or Si, with DFT only where the potential put that near the lowest. Sites that replace different atoms are compared at the chemical potentials that the crystals Si and MoSi₂ set.", "warnings": ["In r²SCAN the fit leaves MoSi₂ under a mean tension of 3.4 GPa, which can move a misfitting dopant's energy there by tenths of an eV from a relaxed film's."], "dopant_density_in_1e14_per_cm2": 1.59, "segregation_energy_eV": {"from the interior of Si": {"r2SCAN": -1.58, "HSE06": -1.81}, "from the interior of MoSi₂": {"r2SCAN": -0.95, "HSE06": -0.98}}, "electron_barrier_shift_eV": {"r2SCAN": -0.02, "HSE06": -0.04}, "lowest_site_at_the_interface": {"relaxed_in": "r2SCAN", "place": "the interface", "sort": "as an interstitial", "height_over_the_boundary_A": -0.4, "neighbours": "1 Mo at 1.77 Å"}, "partition_energy_eV": {"inside MoSi₂ less inside Si": {"r2SCAN": -0.64, "HSE06": -0.83}}, "barriers_eV": {"r2SCAN": {"clean": {"for electrons": 0.54, "for holes": 0.24}, "doped": {"for electrons": 0.52, "for holes": 0.26}}, "HSE06": {"clean": {"for electrons": 0.7, "for holes": 0.45}, "doped": {"for electrons": 0.66, "for holes": 0.49}}}, "at_a_lower_density_in_r2SCAN": {"dopant_density_in_1e14_per_cm2": 0.8, "segregation_energy_eV": {"from the interior of Si": -1.66, "from the interior of MoSi₂": -1.0}, "electron_barrier_shift_eV": -0.02, "neighbours_at_the_interface": "1 Mo at 1.76 Å"}, "sites": [{"relaxed_in": "r2SCAN", "place": "the interior of Si", "sort": "as an interstitial", "height_over_the_boundary_A": -16.7, "neighbours": "2 Si at 1.61 to 1.62 Å", "counts_as_the_interface": false, "energy_eV": {"r2SCAN": 1.58, "HSE06": 1.81}, "raises_the_upper_ends_levels_against_the_lowers_by_eV": {"r2SCAN": 0.54}}, {"relaxed_in": "r2SCAN", "place": "the interior of Si", "sort": "as an interstitial", "height_over_the_boundary_A": -13.8, "neighbours": "2 Si at 1.60 Å", "counts_as_the_interface": false, "energy_eV": {"r2SCAN": 1.6}, "raises_the_upper_ends_levels_against_the_lowers_by_eV": {"r2SCAN": 0.52}}, {"relaxed_in": "r2SCAN", "place": "the interface", "sort": "as an interstitial", "height_over_the_boundary_A": -3.3, "neighbours": "2 Si at 1.55 to 1.68 Å", "counts_as_the_interface": true, "energy_eV": {"r2SCAN": 1.04}, "electron_barrier_shift_eV": {"r2SCAN": -0.31}}, {"relaxed_in": "r2SCAN", "place": "the interface", "sort": "as an interstitial", "height_over_the_boundary_A": -0.4, "neighbours": "1 Si at 1.76 Å and 1 Mo at 1.81 Å", "counts_as_the_interface": true, "energy_eV": {"r2SCAN": 0.07}, "electron_barrier_shift_eV": {"r2SCAN": 0.02}}, {"relaxed_in": "r2SCAN", "place": "the interface", "sort": "as an interstitial", "height_over_the_boundary_A": -0.4, "neighbours": "1 Mo at 1.77 Å", "counts_as_the_interface": true, "energy_eV": {"r2SCAN": 0.0, "HSE06": 0.0}, "electron_barrier_shift_eV": {"r2SCAN": -0.02, "HSE06": -0.04}}, {"relaxed_in": "r2SCAN", "place": "the interface", "sort": "as an interstitial", "height_over_the_boundary_A": -0.3, "neighbours": "1 Mo at 1.78 Å", "counts_as_the_interface": true, "energy_eV": {"r2SCAN": 0.05, "HSE06": 0.07}, "electron_barrier_shift_eV": {"r2SCAN": 0.01, "HSE06": 0.04}}, {"relaxed_in": "r2SCAN", "place": "the interior of MoSi₂", "sort": "as an interstitial", "height_over_the_boundary_A": 8.3, "neighbours": "1 Si at 1.83 Å and 2 Mo at 1.83 Å", "counts_as_the_interface": false, "energy_eV": {"r2SCAN": 0.99}}, {"relaxed_in": "r2SCAN", "place": "the interior of MoSi₂", "sort": "as an interstitial", "height_over_the_boundary_A": 10.2, "neighbours": "1 Si at 1.83 Å and 2 Mo at 1.84 Å", "counts_as_the_interface": false, "energy_eV": {"r2SCAN": 0.95, "HSE06": 0.98}}], "change_in_an_electrons_potential_energy": {"about": "In r²SCAN, with the dopant on that lowest site: the median over the other atoms in slices of 4 Å, against the deep atoms of Si.", "height_over_the_boundary_A": [-29, -26, -22, -19, -15, -10, -6, -2, 2, 6, 11, 14], "eV": [0.0, 0.0, 0.0, 0.0, 0.0, 0.0, 0.0, -0.01, -0.01, 0.03, 0.02, 0.02]}, "structures": {"about": "Cartesian positions in Å, both relaxed in r²SCAN. The doped one has the lowest site at the interface, and began with the dopant in a hole of the clean one. Atoms count from 1.", "cell": [[3.8496, 5.4442, 0.0], [-7.6993, 5.4442, 0.0], [0.0, 0.0, 59.1566]], "boundary_z": 36.88, "held_atoms": [1, 2, 3, 4, 13, 14, 15, 16, 25, 26, 27, 28, 37, 38, 39, 40, 41, 42, 139, 140, 146, 147, 153, 154, 160, 161, 167, 168, 174, 175], "clean": ["Si -1.929 8.173 7.717", "Si -3.854 4.068 7.717", "Si -3.854 5.441 9.626", "Si -1.930 6.800 9.626", "Si -1.930 8.162 11.548", "Si -3.855 4.079 11.548", "Si -3.855 5.440 13.472", "Si -1.930 6.802 13.472", "Si -1.931 8.162 15.397", "Si -3.856 4.079 15.397", "Si -3.856 5.440 17.321", "Si -1.931 6.801 17.321", "Si 1.920 2.729 7.718", "Si -3.854 9.513 7.718", "Si 3.845 5.441 9.627", "Si -5.779 6.801 9.627", "Si 1.920 2.718 11.550", "Si -3.855 9.524 11.550", "Si 3.844 5.440 13.474", "Si -5.780 6.802 13.475", "Si 1.919 2.718 15.400", "Si -3.855 9.524 15.400", "Si 3.843 5.440 17.326", "Si -5.781 6.802 17.327", "Si -1.929 2.729 7.718", "Si -0.005 4.069 7.718", "Si -0.005 5.441 9.627", "Si 1.920 6.801 9.627", "Si -1.930 2.718 11.550", "Si -0.005 4.079 11.550", "Si -0.006 5.440 13.475", "Si 1.919 6.802 13.474", "Si -1.931 2.718 15.400", "Si -0.006 4.079 15.400", "Si -0.007 5.439 17.327", "Si 1.918 6.801 17.326", "H -1.929 7.306 6.500", "H -3.854 4.936 6.500", "H -5.779 7.306 6.501", "H -3.854 10.380 6.501", "H -1.928 1.861 6.502", "H -0.005 4.937 6.502", "Si -1.932 8.162 19.245", "Si -3.857 4.079 19.245", "Si -3.857 5.440 21.168", "Si -1.932 6.801 21.168", "Si -1.932 8.162 23.090", "Si -3.858 4.078 23.090", "Si -3.858 5.441 25.010", "Si -1.933 6.800 25.010", "Si -1.932 8.163 26.928", "Si -3.859 4.078 26.928", "Si 1.918 2.718 19.253", "Si -3.856 9.524 19.252", "Si 3.843 5.441 21.178", "Si -5.781 6.803 21.180", "Si 1.918 2.720 23.109", "Si -3.856 9.526 23.105", "Si 3.845 5.444 25.032", "Si -5.779 6.807 25.038", "Si 1.922 2.727 26.969", "Si -3.851 9.534 26.961", "Si -1.932 2.717 19.252", "Si -0.007 4.079 19.253", "Si -0.008 5.438 21.181", "Si 1.917 6.800 21.178", "Si -1.934 2.715 23.105", "Si -0.009 4.077 23.109", "Si -0.011 5.434 25.038", "Si 1.914 6.797 25.032", "Si -1.941 2.706 26.961", "Si -0.015 4.069 26.969", "Si -3.862 5.448 28.839", "Si -1.931 6.793 28.839", "Si -1.930 8.166 30.740", "Si -3.863 4.074 30.740", "Si -3.856 5.453 32.639", "Si -1.938 6.787 32.639", "Si -1.979 8.250 34.465", "Si -3.817 3.989 34.465", "Si -0.974 8.842 37.241", "Si -2.158 7.004 36.428", "Si 0.004 0.014 28.887", "Si -5.772 6.827 28.908", "Si 1.944 2.757 30.845", "Si -3.827 9.559 30.819", "Si 0.040 0.091 32.716", "Si -5.726 6.874 32.796", "Si 2.008 2.859 34.716", "Si -3.801 9.745 34.688", "Si -5.414 7.836 37.021", "Si -0.020 5.413 28.908", "Si 1.903 6.782 28.887", "Si -1.967 2.681 30.819", "Si -0.039 4.039 30.845", "Si -0.069 5.366 32.796", "Si 1.865 6.705 32.716", "Si -1.995 2.494 34.688", "Si -0.105 3.936 34.716", "Si -0.383 4.403 37.021", "Si -2.190 1.627 36.955", "Mo -5.230 5.653 38.334", "Si -5.141 5.675 40.923", "Si -2.899 6.119 39.509", "Mo -3.545 10.658 42.209", "Si -5.149 5.666 43.488", "Mo -2.556 3.829 38.359", "Si -2.568 3.867 40.921", "Si -0.334 4.302 39.590", "Mo -0.974 8.842 42.215", "Si -2.575 3.848 43.487", "Mo -0.003 2.035 38.322", "Si -0.007 2.038 40.911", "Si -5.464 7.937 39.590", "Mo 1.596 7.025 42.209", "Si -0.013 2.033 43.492", "Mo -3.242 8.410 38.359", "Si -3.230 8.372 40.921", "Si -0.974 8.842 39.658", "Mo -5.474 7.936 42.212", "Si -3.223 8.391 43.487", "Mo -0.568 6.586 38.334", "Si -0.657 6.564 40.923", "Si -2.225 1.585 39.587", "Mo -2.899 6.119 42.192", "Si -0.650 6.572 43.488", "Mo 1.905 4.759 38.322", "Si 1.908 4.757 40.911", "Si -3.573 10.654 39.587", "Mo -0.325 4.303 42.212", "Si 1.914 4.761 43.492", "Si -3.639 5.235 36.429", "Si -3.608 10.611 36.955", "Si -3.542 10.656 44.826", "Mo 1.913 4.758 46.110", "Si 1.913 4.757 48.728", "Si -3.541 10.656 47.395", "Mo -0.332 4.304 50.020", "Si -0.333 4.304 52.657", "Si 1.913 4.757 51.324", "Si -0.974 8.841 44.827", "Mo -3.220 8.387 46.106", "Si -3.220 8.387 48.728", "Si -0.974 8.841 47.394", "Mo -5.466 7.933 50.020", "Si -5.466 7.933 52.657", "Si -3.220 8.387 51.324", "Si 1.593 7.026 44.826", "Mo -0.654 6.573 46.106", "Si -0.654 6.573 48.728", "Si 1.592 7.026 47.395", "Mo -2.899 6.119 50.019", "Si -2.899 6.118 52.657", "Si -0.653 6.572 51.324", "Si -5.467 7.934 44.827", "Mo -0.012 2.036 46.110", "Si -0.012 2.036 48.728", "Si -5.465 7.934 47.395", "Mo 1.592 7.025 50.021", "Si 1.592 7.026 52.657", "Si -0.012 2.035 51.324", "Si -2.899 6.119 44.822", "Mo -5.144 5.665 46.106", "Si -5.145 5.665 48.728", "Si -2.899 6.119 47.393", "Mo -3.541 10.656 50.021", "Si -3.541 10.655 52.657", "Si -5.145 5.665 51.324", "Si -0.331 4.304 44.827", "Mo -2.578 3.851 46.106", "Si -2.578 3.850 48.728", "Si -0.333 4.304 47.395", "Mo -0.974 8.841 50.018", "Si -0.974 8.841 52.657", "Si -2.578 3.850 51.324"], "doped": ["Si -1.929 8.173 7.717", "Si -3.854 4.068 7.717", "Si -3.854 5.441 9.626", "Si -1.930 6.800 9.626", "Si -1.931 8.164 11.547", "Si -3.856 4.081 11.548", "Si -3.858 5.444 13.471", "Si -1.932 6.805 13.472", "Si -1.934 8.168 15.395", "Si -3.859 4.085 15.396", "Si -3.860 5.448 17.319", "Si -1.935 6.809 17.320", "Si 1.920 2.729 7.718", "Si -3.854 9.513 7.718", "Si 3.845 5.441 9.627", "Si -5.779 6.801 9.627", "Si 1.918 2.720 11.549", "Si -3.856 9.525 11.550", "Si 3.842 5.444 13.473", "Si -5.782 6.806 13.474", "Si 1.916 2.724 15.399", "Si -3.858 9.530 15.399", "Si 3.839 5.448 17.324", "Si -5.785 6.810 17.325", "Si -1.929 2.729 7.718", "Si -0.005 4.069 7.718", "Si -0.005 5.441 9.627", "Si 1.920 6.801 9.627", "Si -1.931 2.720 11.549", "Si -0.007 4.081 11.550", "Si -0.008 5.444 13.474", "Si 1.917 6.805 13.474", "Si -1.934 2.723 15.398", "Si -0.009 4.085 15.400", "Si -0.011 5.447 17.325", "Si 1.914 6.809 17.325", "H -1.929 7.306 6.500", "H -3.854 4.936 6.500", "H -5.779 7.306 6.501", "H -3.854 10.380 6.501", "H -1.928 1.861 6.502", "H -0.005 4.937 6.502", "Si -1.936 8.172 19.243", "Si -3.861 4.089 19.243", "Si -3.863 5.452 21.165", "Si -1.938 6.812 21.167", "Si -1.939 8.176 23.088", "Si -3.864 4.092 23.086", "Si -3.866 5.457 25.005", "Si -1.941 6.815 25.009", "Si -1.942 8.180 26.926", "Si -3.869 4.096 26.921", "Si 1.913 2.728 19.251", "Si -3.861 9.534 19.251", "Si 3.837 5.452 21.176", "Si -5.787 6.815 21.178", "Si 1.912 2.734 23.105", "Si -3.862 9.540 23.103", "Si 3.837 5.460 25.029", "Si -5.787 6.823 25.035", "Si 1.914 2.746 26.964", "Si -3.859 9.552 26.959", "Si -1.937 2.727 19.250", "Si -0.012 4.089 19.252", "Si -0.014 5.450 21.178", "Si 1.911 6.812 21.176", "Si -1.941 2.729 23.102", "Si -0.016 4.091 23.107", "Si -0.019 5.450 25.036", "Si 1.906 6.813 25.029", "Si -1.950 2.725 26.957", "Si -0.023 4.088 26.967", "Si -3.873 5.467 28.831", "Si -1.942 6.812 28.839", "Si -1.941 8.185 30.740", "Si -3.875 4.094 30.727", "Si -3.876 5.476 32.619", "Si -1.958 6.809 32.644", "Si -1.993 8.268 34.479", "Si -3.840 4.010 34.433", "Si -0.972 8.824 37.245", "Si -2.160 6.989 36.432", "Si -0.005 0.035 28.885", "Si -5.782 6.849 28.903", "Si 1.932 2.784 30.839", "Si -3.835 9.581 30.817", "Si 0.032 0.115 32.714", "Si -5.736 6.904 32.788", "Si 2.011 2.882 34.715", "Si -3.808 9.774 34.690", "Si -5.385 7.781 37.007", "Si -0.030 5.435 28.906", "Si 1.894 6.802 28.883", "Si -1.976 2.703 30.812", "Si -0.051 4.066 30.846", "Si -0.082 5.392 32.803", "Si 1.855 6.727 32.708", "Si -2.019 2.532 34.666", "Si -0.109 3.949 34.711", "Si -0.436 4.402 37.018", "Si -2.236 1.686 36.943", "Mo -5.214 5.637 38.340", "Si -5.143 5.670 40.923", "Si -2.902 6.118 39.522", "Mo -3.549 10.653 42.207", "Si -5.150 5.663 43.489", "Mo -2.564 3.827 38.362", "Si -2.572 3.860 40.923", "Si -0.340 4.288 39.585", "Mo -0.974 8.839 42.219", "Si -2.576 3.843 43.489", "Mo -0.014 2.015 38.236", "Si -0.007 2.031 40.931", "Si -5.479 7.927 39.576", "Mo 1.595 7.018 42.206", "Si -0.015 2.029 43.495", "Mo -3.244 8.399 38.369", "Si -3.234 8.367 40.921", "Si -0.977 8.835 39.665", "Mo -5.476 7.934 42.210", "Si -3.226 8.386 43.487", "Mo -0.582 6.573 38.349", "Si -0.658 6.557 40.927", "Si -2.228 1.589 39.582", "Mo -2.903 6.111 42.198", "Si -0.652 6.567 43.489", "Mo 1.911 4.768 38.289", "Si 1.908 4.752 40.900", "Si -3.560 10.657 39.581", "Mo -0.324 4.297 42.212", "Si 1.914 4.757 43.491", "Si -3.646 5.215 36.412", "Si -3.561 10.640 36.956", "Si -3.544 10.651 44.826", "Mo 1.911 4.755 46.110", "Si 1.912 4.756 48.729", "Si -3.542 10.654 47.395", "Mo -0.333 4.302 50.020", "Si -0.333 4.304 52.657", "Si 1.913 4.757 51.324", "Si -0.976 8.838 44.828", "Mo -3.222 8.384 46.107", "Si -3.221 8.385 48.729", "Si -0.975 8.839 47.395", "Mo -5.466 7.932 50.020", "Si -5.466 7.933 52.657", "Si -3.220 8.387 51.324", "Si 1.590 7.021 44.826", "Mo -0.655 6.569 46.108", "Si -0.654 6.571 48.729", "Si 1.592 7.024 47.395", "Mo -2.900 6.117 50.020", "Si -2.899 6.118 52.657", "Si -0.653 6.572 51.324", "Si -5.467 7.932 44.826", "Mo -0.013 2.033 46.109", "Si -0.012 2.034 48.728", "Si -5.467 7.931 47.395", "Mo 1.592 7.024 50.022", "Si 1.592 7.026 52.657", "Si -0.012 2.035 51.324", "Si -2.901 6.115 44.823", "Mo -5.147 5.662 46.107", "Si -5.145 5.663 48.728", "Si -2.901 6.116 47.394", "Mo -3.542 10.654 50.021", "Si -3.541 10.655 52.657", "Si -5.145 5.665 51.324", "Si -0.332 4.301 44.826", "Mo -2.579 3.847 46.107", "Si -2.579 3.849 48.728", "Si -0.334 4.301 47.395", "Mo -0.974 8.839 50.019", "Si -0.974 8.841 52.657", "Si -2.578 3.850 51.324", "H -0.028 1.682 36.499"]}, "run_times": ["r²SCAN relaxation in our DFT code, 37 runs (175 to 351 atoms): 156 to 1,469 s each on 16 vCPUs (AMD EPYC).", "search of the dopant's sites with the learned potential PET-MAD (175 atoms): 511 s on 16 vCPUs (Intel Xeon).", "r²SCAN single point in our DFT code, 23 runs (2 to 176 atoms): 3 to 727 s each on 16 vCPUs (AMD EPYC).", "HSE06 single point in our DFT code, 10 runs (175 to 176 atoms): 222 to 485 s each on 32 vCPUs (AMD EPYC).", "r²SCAN single point in our DFT code, 4 runs (350 to 351 atoms): 245 to 406 s each on 32 vCPUs (AMD EPYC).", "r²SCAN band edges of a bulk crystal in our DFT code, 2 runs (2 atoms): 5 s each on 16 vCPUs (AMD EPYC).", "HSE06 band edges of a bulk crystal in our DFT code (2 atoms): 7 s on 16 vCPUs (AMD EPYC)."]}